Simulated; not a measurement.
{"formula": "RbUV2O8", "space_group": "P-3m1", "property": "electric field gradients and quadrupole couplings", "method": {"name": "r²SCAN+U (U = 1 eV on uranium and 1 eV on V)", "program": "dft", "known_error": "In our tests on 74 crystals, none a known magnet or with a U, 83 quadrupole couplings lay typically 10% from the measured ones, but small ones can be far off, and in four salts with nearly degenerate d orbitals Fe's Mössbauer splittings were mostly 1.6 to 3 times too large."}, "notes": ["The gradients are for atoms at rest. Vzz is the tensor's principal value of largest size. A coupling is the size of eQVzz/h, for the isotope's tabulated quadrupole moment Q (Stone, IAEA, INDC(NDS)-0833, 2021). A site's number counts its element's sites in the structure's order.", "Spin–orbit coupling is left out, which can move the gradients at and beside U. In our tests it moved some heavy elements' by next to nothing, and Bi's in Bi₂Se₃ by over half.", "The gradients are those of the magnetic state, whose order, uneven filling of the orbitals or slight distortion can give a site a gradient or an asymmetry that the structure's symmetry forbids. Where it makes a site's atoms differ, the largest is given. An NQR line leaves out the hyperfine field of that order, which would split it.", "The remaining notes are on the crystal's structure and ground state.", "The ground state's moments on uranium are the spins alone, without the orbital moments that spin–orbit coupling brings. The real moments on uranium, and their order, may be quite different, or they may vanish.", "In our tests on UO₂, CeO₂ and CeF₃, the gap in r²SCAN+U was about 1 to 3 eV too narrow (against the measured gaps in Chen and Kaltsoyannis, J. Phys. Chem. C 126, 11426, 2022; Lukens et al., Chemical Science, 2023; and Itoh et al., Journal of Luminescence, 2009).", "With spin–orbit coupling a gap in r²SCAN+U is usually too narrow, so it needn't be nearer the real one than the gap without.", "r²SCAN+U can choose the wrong magnetic order, or give one to a crystal that really has none."], "caution": "The crystal's structure or ground state is in some doubt; see the notes after the results.", "structure": {"cell": {"a": 5.808, "c": 7.78}, "sites": [["Rb", "1a", 0, 0, 0], ["U", "1b", 0, 0, 0.5], ["V", "2d", "1/3", "2/3", 0.2599], ["O", "2d", "1/3", "2/3", 0.0531], ["O", "6i", 0.169, 0.831, 0.3335]], "relaxed_in": "r²SCAN+U (U = 1 eV on uranium and 1 eV on V)", "starting_structure": "a calculated one from the Alexandria database"}, "values": {"sites": {"Rb": {"Vzz_1e21_V_per_m2": -2.21, "asymmetry": 0.0, "isotope": "87Rb", "quadrupole_coupling_size_MHz": 7.12, "highest_NQR_line_MHz": 3.56}, "U": {"Vzz_1e21_V_per_m2": null}, "V": {"Vzz_1e21_V_per_m2": -2.7, "asymmetry": 0.0, "Vzz_axis": "along c (towards a neighbouring O)", "isotope": "51V", "quadrupole_coupling_size_MHz": 3.39, "highest_NQR_line_MHz": 0.727}, "O1": {"Vzz_1e21_V_per_m2": -0.063, "asymmetry": 0.0, "isotope": "17O", "quadrupole_coupling_size_MHz": 0.039, "highest_NQR_line_MHz": 0.012}, "O2": {"Vzz_1e21_V_per_m2": 3.46, "asymmetry": 0.58, "isotope": "17O", "quadrupole_coupling_size_MHz": 2.14, "highest_NQR_line_MHz": 0.608}}}, "ground_state": {"method": "r²SCAN+U", "program": "dft", "energy_above_hull_meV_per_atom": 14, "magnetic_order": "ferromagnetic", "kind_of_order_is_decided_in_this_method": false}, "notes_on_the_results": {"notes": ["In 10²¹ V/m², Vzz comes out as −21.1 (asymmetry 0.00) at U. That isn't given as a value, since the f shell may be partly filled, and this calculation can't be relied on for which of its orbitals are filled.", "By Löwdin's projections, V's d orbitals hold 3.24 electrons, and dxy + dx²−y² − (dxz + dyz)/2 − dz² is −0.25, with z along the axis of Vzz. These counts move charge from anions to cations, so they compare only between sites with like neighbours, and to about 0.03 electron. A positive imbalance makes Vzz more positive, but uneven p orbitals, which aren't counted, often outweigh it.", "The remaining notes are on the crystal's structure and ground state.", "The magnetic order is undecided, since the lowest states are too close to rank with confidence.", "The electrons with a U may settle in several states, and this is the lowest that a search found in this cell."]}, "run_times": {"this_property": ["r²SCAN+U single point with electric field gradients (12 atoms, 288 k-points, spin-polarised): 12 s on 16 vCPUs (AMD EPYC).", "r²SCAN+U single point (12 atoms, 288 k-points, spin-polarised): 19 s on 16 vCPUs (Intel Xeon).", "Together these used 8.3 vCPU-minutes."]}}